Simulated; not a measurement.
{"formula": "Gd2Sn2O7", "space_group": "Fd-3m", "property": "surface energy and band edges", "of": {"face": "(1 1 0)", "terminations": ["GdSnO3, with 2 O at 1.56 Å beneath it as cut", "2 O, with GdSn at 0.29 Å beneath it as cut"]}, "method": {"name": "r²SCAN on a slab, with HSE06 for the band edges that are marked so", "program": "dft"}, "notes": ["The cut breaks 10.3 Gd–O (2.27 to 2.53 Å) and 7.7 Sn–O (2.06 Å) bonds per nm², for the two new faces together.", "The slab's two sides differ, so its energy and stress are their means, and any pair of numbers is in the order of the terminations.", "The slab is bare and stoichiometric. A learned potential (PET-OMat, with Tb for Gd) chose its cut and starting positions, from which r²SCAN relaxed it, with its middle held.", "The values leave out spin–orbit coupling.", "The remaining notes are on the crystal's structure and ground state.", "The gap in r²SCAN is typically 20 to 30% too narrow, by our tests.", "r²SCAN can choose the wrong magnetic order, or give one to a crystal that really has none."], "caution": "Some of these results are doubtful; see the notes after them.", "structure": {"origin_choice": 2, "cell": {"a": 10.478}, "sites": [["Gd", "16c", 0, 0, 0], ["Sn", "16d", 0.5, 0.5, 0.5], ["O", "8a", 0.125, 0.125, 0.125], ["O", "48f", 0.4144, 0.125, 0.125]], "relaxed_in": "r²SCAN", "starting_structure": "a calculated one from the Materials Project", "slab": {"atoms": 110, "thickness_A": 18.5, "surface_cell": {"a": 7.41, "b": 10.48, "gamma": 90.0}}}, "values": {"mean_surface_energy_J_per_m2": null, "ionisation_energy_eV": null, "electron_affinity_eV": null}, "ground_state": {"method": "r²SCAN", "program": "dft", "energy_above_hull_meV_per_atom": 0, "magnetic_order": "antiferromagnetic"}, "notes_on_the_results": {"notes": ["The slab, or the cell that it's set against, may not have kept the crystal's state of spins and orbitals, since the slab has under a quarter of that cell's gap. So its figures are unreliable, and none is given as a value."], "on_the_method": {"known_error": "None applies, since it gives no value."}}, "run_times": {"this_property": ["The learned potential PET-OMat, first guess at the structure, which DFT may not use (22 atoms): 7 s on 4 vCPUs (Intel Xeon).", "The learned potential PET-OMat, screening and relaxations of candidate slabs, 4 runs: from 2.3 min (at most 96 atoms, 1 face) to 5.4 min (at most 200 atoms, 4 faces) on 16 vCPUs (AMD EPYC), summing to 15 min.", "r²SCAN single point, 7 runs (spin-polarised, cell with vacuum): from 19 min (66 atoms, 48 k-points) to 6.0 h (176 atoms, 32 k-points) on 32 vCPUs, summing to 12 h.", "r²SCAN single point, 13 runs (spin-polarised): from 42 s (22 atoms, 90 k-points) to 33 min (22 atoms, 864 k-points) on 16 vCPUs, summing to 2.6 h.", "r²SCAN single point, 2 runs (22 atoms, spin-polarised): 40 s (36 k-points) and 75 s (42 k-points) on 4 vCPUs (AMD EPYC).", "r²SCAN single point, out of memory (176 atoms, 32 k-points, spin-polarised, cell with vacuum): 15 s on 16 vCPUs (AMD EPYC).", "r²SCAN relaxation in a fixed cell, 4 runs (spin-polarised, cell with vacuum): from 25 min (66 atoms, 20 k-points, 4 steps) to 9.5 h (132 atoms, 6 k-points, 15 steps) on 16 vCPUs (AMD EPYC), summing to 11 h.", "r²SCAN relaxation in a fixed cell (110 atoms, 20 k-points, spin-polarised, cell with vacuum, 11 steps): 2.3 h on 32 vCPUs (AMD EPYC).", "r²SCAN relaxation in a fixed cell, with its SCF unconverged (132 atoms, 6 k-points, spin-polarised, cell with vacuum): 2.8 h on 16 vCPUs (AMD EPYC).", "r²SCAN relaxation in a fixed cell, out of memory (132 atoms, 6 k-points, spin-polarised, cell with vacuum): 8 s on 32 vCPUs (AMD EPYC).", "r²SCAN single point with band energies (132 atoms, 12 k-points, bands at 17 k-points, spin-polarised, cell with vacuum): 59 min on 32 vCPUs (AMD EPYC).", "r²SCAN single point with band energies, 2 runs (22 atoms, bands at 1 k-point, spin-polarised): 21 s (16 k-points) and 38 s (3×3×3 k-mesh) on 4 vCPUs (AMD EPYC).", "HSE06 single point with band energies (22 atoms, 16 k-points, bands at 1 k-point, spin-polarised): 98 s on 16 vCPUs (AMD EPYC).", "HSE06 single point, out of memory (88 atoms, 6 k-points, spin-polarised, cell with vacuum): 35 s on 32 vCPUs (AMD EPYC).", "HSE06 single point (66 atoms, 6 k-points, spin-polarised, cell with vacuum): 87 min on 32 vCPUs (AMD EPYC).", "Together these used 813 vCPU-hours.", "These runs were for 5 cuts of its faces together."]}}